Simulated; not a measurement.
{"material": "amorphous SiO₂/largely crystalline HfO₂ with an oxide layer of 75% Rb and 25% Ti", "family": "dipole layers between amorphous silica and largely crystalline hafnia", "design": {"dopant": "Ti", "codopant": "Rb", "share": 75}, "added_cations_1e14_per_cm2": {"Rb": 5.44, "Ti": 1.81}, "method": "Learned potentials made this structure. NEP89 quenched the two films, and PET-MAD relaxed them, and then, with every mass set to 25 u, melted the middle of the stack at 5000 K, held it at 3200 K for 4.5 ps, cooled it to 1400 K in 9 ps and then to 100 K, and relaxed it. r²SCAN at 500 eV (PAW, Γ point, dipole correction) then relaxed it for up to 12 steps, towards 0.12 eV/Å. Atoms tagged 0 stayed where the potentials put them, and those tagged 2 moved as one body. The undoped stacks' and crystalline oxides' values were calculated beforehand in the DFT code, with the same PAW files. A threshold shift is the vacuum step of a blank, which is the same stack with a layer of HfO₂, less this stack's.", "check_against_measurements": "This method missed its check: for six elements, differences between mean shifts were 0.32 V off, where 0.25 was allowed and predicting no change gives 0.44. That supports a large change's direction, and not its size. The other quantities are unchecked. No measured shift was compared for Rb. Measured with Ti alone, in other stacks: about +0.25 V for 1 nm of its oxide (Maeng et al., Applied Physics Letters 96, 082905, 2010).", "limits": "There is no silicon channel, gate metal or fixed charge, and the layer was put at the interface by hand. The potentials have no explicit long-range electrostatics. PET-MAD's energies favour large dipoles more than r²SCAN's do, so it probably exaggerates differences between layers. The slab's free faces can set its gap. The melt's height is fixed by an assumed volume for each oxide, which the added thickness mostly repeats.", "note": "This is one small glass. Its step scatters from glass to glass by 0.6 to 1.2 V, depending on the layer, so only the mean of many is a prediction. A state's shares are as the DFT code divides it among the atoms, and another division would give other shares.", "zero_of_the_shifts": "The blank only adds HfO₂ to HfO₂, which should shift nothing, yet its vacuum step lies 0.26 ± 0.05 V from that of the stack with no layer, for an unknown cause. So the zero of these shifts is unsure by about that much, and those from the blank were mostly more negative than the measured ones.", "threshold_shift_of_all_cells_V": {"mean": -1.564, "standard_error": 0.106, "cells": 126, "mean_from_the_stack_with_no_layer": -1.302}, "r2SCAN": {"vacuum_step_hafnia_less_silica_eV": 1.746, "slab_gap_eV": 1.923, "highest_filled_state_shares": {"O": 0.92, "Si": 0.0, "Hf": 0.05, "Rb": 0.03, "Ti": 0.0}, "lowest_empty_state_shares": {"O": 0.64, "Si": 0.36, "Hf": 0.0, "Rb": 0.0, "Ti": 0.0}, "threshold_shift_V": -2.542, "largest_force_left_eV_per_angstrom": 0.364, "dopants": {"Rb": {"effective_coordination_number": 4.6, "oxygen_bond_angstrom": 2.894, "share_of_its_oxygens_on_Si": 0.26, "share_of_its_oxygens_on_Hf": 0.68}, "Ti": {"effective_coordination_number": 4.33, "oxygen_bond_angstrom": 1.879, "share_of_its_oxygens_on_Si": 0.0, "share_of_its_oxygens_on_Hf": 0.9}}, "Si_O_Si_bridges": 47, "oxygens_on_one_Si": 2, "O_O_bonds": 0}, "structure_from_the_learned_potentials": {"cell_angstrom": [10.5, 10.5, 29.0], "elements": "O Si O O Si O O O Si O O O Si Si O O Si O O Si Si Si O O O O O O O Si Si O O Si O Si Si O Si O O O O O O O Si O O Si O Si O Si O Si O O O Si O O O Si O O Si Si O O O O O O Hf O O Hf O Hf O Hf O O Hf O O O O O O Hf O O Hf Hf O O Hf O Hf O O O O O O Hf Hf Hf O Hf O Hf Hf O Hf O O O O Hf O O O Hf Hf O O Hf O O O Hf O O Hf O O O Hf O O O Rb Rb O Ti O O O Rb O Ti O Rb Rb Rb O", "tags": "111010011110011110000000011011011100110100001000111110100110100100001011222122221211212122112121111122112111112221121122112212211222121112221221111111111111111", "positions_angstrom": [[1.196, 7.198, 10.059], [9.753, 9.456, 11.946], [5.985, 6.17, 8.978], [5.727, 4.44, 7.153], [4.416, 8.188, 11.496], [9.86, 3.636, 5.754], [4.069, 10.345, 7.492], [8.4, 8.816, 12.514], [0.896, 1.451, 12.956], [6.867, 3.871, 9.524], [5.835, 7.847, 12.196], [3.89, 1.062, 5.15], [5.192, 7.603, 5.938], [6.045, 1.017, 10.733], [1.126, 4.574, 9.97], [3.223, 5.751, 9.023], [1.59, 5.939, 9.139], [2.062, 2.992, 5.502], [9.553, 6.292, 5.912], [6.739, 4.906, 8.311], [4.602, 10.347, 5.947], [10.162, 10.208, 6.379], [0.714, 2.523, 7.69], [4.682, 3.587, 5.065], [3.867, 2.398, 7.408], [6.643, 10.034, 11.013], [2.334, 1.153, 12.255], [0.279, 1.008, 5.582], [8.78, 2.065, 8.845], [8.934, 9.064, 8.898], [3.622, 2.554, 5.789], [0.249, 3.912, 15.787], [4.703, 1.477, 11.484], [6.791, 9.234, 12.469], [6.201, 0.14, 6.114], [4.479, 6.776, 8.781], [1.708, 8.196, 11.244], [0.519, 1.93, 10.106], [4.22, 1.172, 8.434], [3.129, 1.081, 9.605], [7.399, 4.626, 5.177], [4.439, 8.884, 5.24], [8.222, 4.952, 7.624], [5.248, 6.187, 5.143], [5.706, 1.2, 9.115], [1.017, 6.368, 7.619], [5.783, 4.693, 5.561], [9.318, 7.638, 8.247], [5.278, 2.401, 18.375], [0.304, 3.408, 10.82], [2.038, 9.647, 10.65], [3.194, 0.385, 11.123], [10.162, 0.461, 12.334], [8.778, 4.847, 6.078], [4.132, 9.72, 11.846], [7.301, 9.563, 6.617], [8.658, 9.953, 5.838], [0.659, 3.042, 12.347], [3.008, 7.428, 11.952], [10.303, 7.266, 7.003], [7.318, 1.989, 11.115], [10.142, 0.188, 7.934], [4.367, 7.405, 7.308], [8.064, 2.923, 10.046], [7.586, 9.566, 8.22], [0.325, 8.695, 6.349], [10.347, 1.604, 8.701], [0.586, 2.57, 6.074], [9.233, 3.819, 10.72], [6.732, 8.081, 6.215], [9.479, 9.471, 10.283], [4.436, 7.937, 9.888], [8.727, 9.471, 21.92], [5.228, 6.748, 22.119], [1.728, 8.222, 23.505], [8.884, 10.457, 18.241], [3.47, 1.826, 23.929], [10.474, 0.386, 22.399], [5.221, 4.219, 21.923], [10.474, 5.635, 22.406], [6.754, 8.154, 20.044], [5.23, 8.221, 23.51], [3.395, 5.381, 20.128], [8.851, 2.505, 18.239], [6.976, 0.384, 22.406], [3.664, 8.135, 19.891], [6.974, 1.824, 23.934], [3.399, 2.827, 19.922], [10.478, 9.517, 23.872], [1.726, 6.748, 22.117], [3.303, 2.287, 16.561], [8.739, 3.924, 19.8], [1.724, 1.498, 22.113], [5.402, 5.159, 18.368], [8.722, 2.971, 23.51], [1.858, 9.166, 19.757], [3.461, 0.118, 20.268], [8.693, 5.2, 18.152], [7.068, 1.337, 18.355], [8.596, 7.714, 18.389], [1.722, 2.97, 23.506], [6.981, 9.518, 23.882], [1.368, 5.062, 18.24], [1.843, 7.65, 18.237], [3.477, 7.078, 23.929], [7.021, 0.113, 20.2], [1.524, 2.565, 18.261], [5.251, 3.825, 19.828], [10.442, 1.301, 18.747], [2.014, 3.832, 16.664], [10.474, 1.823, 23.93], [3.476, 5.635, 22.404], [8.727, 6.748, 22.118], [3.507, 1.377, 18.438], [1.646, 3.94, 19.882], [8.724, 1.501, 22.117], [10.485, 6.693, 18.552], [10.214, 6.7, 16.492], [3.48, 9.52, 23.881], [10.479, 7.075, 23.933], [10.421, 5.405, 20.269], [8.644, 9.217, 19.817], [5.233, 9.468, 21.924], [5.226, 1.497, 22.12], [7.07, 5.396, 20.323], [8.729, 8.222, 23.507], [6.975, 5.633, 22.407], [0.025, 8.186, 19.946], [6.904, 1.254, 16.478], [3.475, 0.384, 22.403], [6.965, 4.266, 23.884], [1.732, 9.469, 21.919], [10.447, 2.8, 20.199], [5.222, 2.972, 23.509], [7.046, 2.872, 20.011], [10.463, 0.125, 20.33], [3.613, 6.467, 18.332], [8.716, 4.22, 21.926], [6.979, 7.074, 23.935], [1.722, 4.219, 21.923], [6.904, 6.617, 18.742], [10.467, 4.266, 23.88], [3.471, 4.269, 23.881], [5.061, 10.353, 18.312], [8.606, 2.096, 14.6], [7.312, 9.025, 16.072], [0.922, 1.263, 14.495], [5.148, 9.254, 19.768], [6.446, 10.032, 13.749], [0.448, 8.392, 12.267], [3.286, 5.385, 16.614], [1.018, 9.102, 15.82], [8.057, 5.0, 15.242], [9.394, 5.086, 16.285], [1.685, 0.028, 18.252], [5.654, 3.85, 15.938], [4.234, 0.696, 14.58], [3.996, 4.119, 11.474], [5.286, 7.613, 17.977]]}, "structure_after_r2SCAN": {"cell_angstrom": [10.5, 10.5, 29.0], "elements": "O Si O O Si O O O Si O O O Si Si O O Si O O Si Si Si O O O O O O O Si Si O O Si O Si Si O Si O O O O O O O Si O O Si O Si O Si O Si O O O Si O O O Si O O Si Si O O O O O O Hf O O Hf O Hf O Hf O O Hf O O O O O O Hf O O Hf Hf O O Hf O Hf O O O O O O Hf Hf Hf O Hf O Hf Hf O Hf O O O O Hf O O O Hf Hf O O Hf O O O Hf O O Hf O O O Hf O O O Rb Rb O Ti O O O Rb O Ti O Rb Rb Rb O", "tags": "111010011110011110000000011011011100110100001000111110100110100100001011222122221211212122112121111122112111112221121122112212211222121112221221111111111111111", "positions_angstrom": [[1.212, 7.22, 10.054], [9.675, 9.445, 11.986], [6.017, 6.208, 8.918], [5.727, 4.44, 7.153], [4.382, 8.224, 11.531], [9.86, 3.636, 5.754], [4.069, 10.345, 7.492], [8.337, 8.844, 12.595], [0.767, 1.491, 12.901], [6.869, 3.858, 9.49], [5.764, 7.945, 12.328], [3.89, 1.062, 5.15], [5.192, 7.603, 5.938], [5.961, 1.083, 10.817], [1.071, 4.602, 9.895], [3.22, 5.765, 8.972], [1.608, 5.96, 9.14], [2.062, 2.992, 5.502], [9.553, 6.292, 5.912], [6.739, 4.906, 8.311], [4.602, 10.347, 5.947], [10.162, 10.208, 6.379], [0.714, 2.523, 7.69], [4.682, 3.587, 5.065], [3.867, 2.398, 7.408], [6.605, 10.134, 11.184], [2.223, 1.089, 12.309], [0.279, 1.008, 5.582], [8.775, 2.04, 8.86], [8.905, 9.04, 8.922], [3.622, 2.554, 5.789], [0.602, 5.242, 15.883], [4.587, 1.56, 11.502], [6.73, 9.31, 12.635], [6.201, 0.14, 6.114], [4.479, 6.776, 8.781], [1.671, 8.243, 11.249], [0.52, 1.945, 10.099], [4.22, 1.172, 8.434], [3.097, 1.076, 9.576], [7.399, 4.626, 5.177], [4.439, 8.884, 5.24], [8.222, 4.952, 7.624], [5.248, 6.187, 5.143], [5.68, 1.17, 9.164], [1.017, 6.368, 7.619], [5.783, 4.693, 5.561], [9.318, 7.638, 8.247], [5.53, 3.883, 18.577], [0.304, 3.449, 10.769], [1.974, 9.691, 10.638], [3.15, 0.447, 11.13], [10.072, 0.473, 12.337], [8.778, 4.847, 6.078], [4.116, 9.775, 11.754], [7.301, 9.563, 6.617], [8.658, 9.953, 5.838], [0.636, 3.094, 12.303], [2.959, 7.53, 12.0], [10.303, 7.266, 7.003], [7.261, 2.044, 11.139], [10.142, 0.188, 7.934], [4.367, 7.405, 7.308], [8.041, 2.916, 10.054], [7.586, 9.566, 8.22], [0.325, 8.695, 6.349], [10.347, 1.604, 8.701], [0.586, 2.57, 6.074], [9.219, 3.821, 10.696], [6.732, 8.081, 6.215], [9.398, 9.451, 10.314], [4.46, 7.891, 9.933], [8.926, 11.004, 22.169], [5.426, 8.281, 22.368], [1.927, 9.755, 23.754], [9.082, 11.967, 18.509], [3.668, 3.359, 24.177], [10.673, 1.918, 22.647], [5.419, 5.751, 22.171], [10.673, 7.167, 22.654], [6.91, 9.673, 20.127], [5.428, 9.754, 23.758], [3.488, 6.92, 20.334], [9.125, 4.025, 18.39], [7.174, 1.917, 22.655], [4.047, 9.671, 19.938], [7.172, 3.356, 24.183], [3.66, 4.333, 20.167], [10.676, 11.05, 24.121], [1.924, 8.28, 22.366], [3.487, 3.663, 16.674], [8.977, 5.446, 20.05], [1.923, 3.031, 22.362], [5.593, 6.63, 18.714], [8.92, 4.503, 23.758], [2.132, 10.593, 19.993], [3.703, 1.627, 20.524], [8.859, 6.703, 18.392], [7.352, 2.826, 18.512], [8.85, 9.228, 18.595], [1.92, 4.502, 23.755], [7.179, 11.05, 24.131], [1.271, 6.368, 18.414], [2.079, 9.011, 18.531], [3.676, 8.611, 24.177], [7.176, 1.621, 20.426], [1.841, 3.978, 18.54], [5.535, 5.264, 20.115], [10.685, 2.782, 19.006], [2.233, 5.26, 16.947], [10.672, 3.356, 24.179], [3.674, 7.167, 22.652], [8.925, 8.281, 22.367], [3.743, 2.882, 18.679], [1.888, 5.46, 20.136], [8.923, 3.034, 22.365], [10.685, 8.17, 18.81], [10.441, 8.075, 16.701], [3.678, 11.053, 24.129], [10.677, 8.608, 24.182], [10.616, 6.938, 20.529], [8.863, 10.706, 20.058], [5.431, 11.001, 22.172], [5.424, 3.03, 22.369], [7.302, 6.905, 20.548], [8.927, 9.754, 23.755], [7.173, 7.166, 22.656], [0.256, 9.708, 20.166], [7.153, 2.617, 16.641], [3.673, 1.917, 22.652], [7.164, 5.799, 24.132], [1.93, 11.002, 22.168], [10.673, 4.305, 20.416], [5.42, 4.505, 23.757], [7.326, 4.333, 20.219], [10.624, 1.639, 20.58], [3.967, 7.978, 18.543], [8.914, 5.753, 22.174], [7.178, 8.607, 24.183], [1.92, 5.752, 22.172], [7.148, 8.107, 18.895], [10.666, 5.799, 24.128], [3.669, 5.802, 24.129], [5.247, 11.852, 18.548], [9.05, 3.518, 14.827], [8.439, 10.241, 15.958], [0.76, 1.545, 14.458], [5.412, 10.955, 20.124], [6.468, 10.085, 13.959], [0.387, 8.4, 12.25], [3.426, 6.851, 16.926], [1.842, 9.867, 15.895], [8.436, 6.275, 15.537], [9.731, 6.395, 16.601], [1.922, 1.441, 18.523], [5.892, 5.435, 16.168], [5.185, 0.774, 15.913], [3.364, 3.153, 13.893], [5.634, 8.864, 17.763]]}, "run_times": ["melt and quench of 2 cells with the learned potential PET-MAD, 64 runs (159 atoms): 2,963 to 5,869 s each on 4 vCPUs (AMD EPYC, Intel Xeon).", "r²SCAN relaxation, 126 runs (159 atoms): 98 to 1,283 s each on 16 vCPUs (AMD EPYC, Intel Xeon).", "HSE06 single point, 4 runs (159 atoms): 597 to 708 s each on 16 vCPUs (AMD EPYC)."]}